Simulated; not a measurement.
{"property": "hyperfine couplings of a paramagnetic defect, as ESR and ENDOR would see them", "host": "silicon", "formula": "Si", "defect": "Tc on a site of Si", "symbol": "Tc_Si", "charge": 1, "spin_S": "1", "method": "Every coupling is calculated by DFT, and not measured, in the plane-wave PAW program VASP 6.6.1 (a patched build), with the tensors as in Szász, Hornos, Marsman and Gali (Phys. Rev. B 88, 075202). Each is under its method's name: the screened hybrid HSE06; DD-PBE0, an unscreened hybrid with a share of 1/ε∞ = 0.089 of exact exchange (with ε∞ from HSE06 in our DFT code); the meta-GGA r²SCAN; or the GGA PBEsol. With less exact exchange a trapped carrier tends to spread further. The cell has 216 sites, on r²SCAN's lattice from our DFT code, with the Γ point alone, a cutoff of 400 eV and the PAW files Si_GW and Tc_sv_GW. The starting structure and the spin came from an earlier search over sites, shapes and spins, in r²SCAN and HSE06 in our DFT code. HSE06 relaxed it at that spin, aiming at forces under 0.05 eV/Å. Each method was then made self-consistent at that one structure and spin, from HSE06's orbitals. To show the one k-point's error, which is probably smaller in the hybrids, PBEsol was also run on a 2×2×2 Monkhorst–Pack mesh. The contact term includes VASP's perturbative term for the core's polarisation at Tc, which VASP finds with a GGA's potential in every method. It leaves out the frozen core's polarisation at Si. No zero-field splitting is given, since this method can't give one for spins on heavier atoms or on separate anions. The calculation is scalar-relativistic, with no spin–orbit coupling, and so has no g shift and no orbital term. It has no vibrations either. Nuclear spins, moments and abundances are from EasySpin's table, after Stone (IAEA INDC(NDS)-0658 and 0650).", "lab_check": "For transition-metal guests' own nuclei, the method missed its check against 28 measured couplings: HSE06's median error in a coupling's size was 39%, with 8 within 30%. DD-PBE0's was 39%, r²SCAN's 51% and PBEsol's 48%. Even the 16 d³ and d⁵ ions of V to Fe, which have little orbital moment, were all too small in size in HSE06, by 30 to 57%. The 5 d⁷ and d⁸ ions of Co, Ni and Cu, whose orbital term is left out, were all too large, by 15 to 216%. For nuclei other than transition-metal guests' own, the method passed its check against 73 measured couplings of 45 centres: HSE06's median error in a coupling's size was 7%, with 65 within 30%. DD-PBE0's was 7%, r²SCAN's 10% and PBEsol's 19%. HSE06's median error in 16 measured quadrupole couplings' sizes was 8%, and 58 of 71 centres had the point group of their source's model. Signs weren't checked, and many of the measured values were read from abstracts or from others' tables. Another 8 measured centres have no finished calculation.", "known_error": "In tests in HSE06 on a few centres, the largest coupling of the atom with the most spin changed by up to 7% in a cell twice as large (5 centres, in SiC, AlN, Si₃N₄ and HfO₂), by up to 3% with a higher cutoff and finer grids (9 centres), and by under 1% when relaxed further (10). In the first two of those tests, weaker couplings changed by up to 11% and 6%. All of those were at the Γ point. For five more centres in smaller cells of InGaZnO₄, In₂O₃ and ZnO, three of them at a mean-value point, the higher cutoff and finer grids changed none by over 4%. In narrower gaps the spin reaches further, and the errors are larger: for Se⁺ in Si, in PBEsol, 512 sites on a mesh changed the nearest Si's coupling by about 20%, and a weaker one by over a factor of two. Each PAW file was tested on a few small radicals or free ions, against all-electron X2C in PySCF in the same functional, with the coupling's operator by our own code. Each isotope below has VASP's error in a for the worst test with s-like spin, and for the worst with pure p or d spin, whose a comes from polarisation alone, where there was such a test. Those errors are percentages of the all-electron HSE06 value, and a positive one lies on the side away from zero. With p or d spin, much of r²SCAN's and PBEsol's difference from HSE06 in a is this error in the core's treatment, so b and the atoms' spins compare the functionals more fairly. The field gradients weren't tested in that way. Quadrupole couplings of B, Zn, Ga, Ge and In may be somewhat off. Searching 47 defects again, with three times the random moves, found a state that was over 0.1 eV lower at 5 of their 154 stable charges (3%), all in oxides.", "definitions": "Couplings are for H = S·A·I, with the state's whole spin S, and include the sign of the isotope's magnetic moment. The isotropic part a is the contact term. The axial part b is half of the dipolar principal value of largest size, so an axial tensor has a + 2b along its axis and a − b across it. At g = 2, 28.0 MHz splits a line by 1 mT. Vzz is the electric field gradient's principal value of largest size, and η is |Vxx − Vyy|/|Vzz|. In the methods other than HSE06, b and Vzz are from the principal values whose axes lie nearest to HSE06's. An atom's spin is the net spin, in electrons, of all the space that is nearer to it than to any other atom, so a vacancy's is shared among its neighbours. The parts by angular momentum are those within its PAW sphere, which misses much of a diffuse orbital and can take in some of a neighbour's. Places are in Å from the defect's middle. They and the axes are in the Cartesian frame of the primitive cell below. A small v is a vacancy.", "notes": ["Its relaxation ended with a force of 0.07 eV/Å.", "In PBEsol most of the spin has spread or moved to other atoms than HSE06's, as when the level falls in a band, so the values there aren't of the same state.", "In PBEsol a level is partly filled, or a filled one lies above an empty one, so there the state isn't a gapped ground state at this spin.", "Spin lies in the d shell of Tc. Except in high-spin d⁵ and octahedral d³, the missing orbital term can change its couplings by up to a factor of three, or even their sign."], "structure_in_HSE06": {"in_words": "One Tc lies on a 4-fold site of Si, with 4 Si at 2.41 to 2.42 Å.", "atoms_as_element_x_y_z_spin": ["Tc 0.00 0.00 0.00 1.94", "Si 1.38 1.38 1.42 -0.03", "Si -1.43 1.38 -1.39 -0.03", "Si 1.38 -1.43 -1.39 -0.03", "Si -1.40 -1.40 1.39 -0.03"]}, "spin_on_all_atoms_by_element": {"HSE06": {"Si": 0.06, "Tc": 1.94}, "DD-PBE0": {"Si": 0.31, "Tc": 1.69}, "r²SCAN": {"Si": 0.26, "Tc": 1.75}, "PBEsol": {"Si": 1.5, "Tc": 0.5}, "PBEsol on the mesh": {"Si": 0.95, "Tc": 1.05}}, "isotopes": {"⁹⁹Tc": {"I": "9/2", "γ/2π_MHz/T": 9.629, "Q_barn": -0.129, "natural_abundance_percent": 0.0, "tests_on_radicals": {"with pure d spin": {"all_electron_a_in_HSE06_MHz": -621, "VASP's_error_percent": {"HSE06": 1, "r²SCAN": 2, "PBEsol": 0}}}}, "²⁹Si": {"I": "1/2", "γ/2π_MHz/T": -8.465, "natural_abundance_percent": 4.6832, "tests_on_radicals": {"with s-like spin": {"all_electron_a_in_HSE06_MHz": -416, "VASP's_error_percent": {"HSE06": 1, "r²SCAN": -5, "PBEsol": 2}}, "with pure p spin": {"all_electron_a_in_HSE06_MHz": -145, "VASP's_error_percent": {"HSE06": 3, "r²SCAN": -15, "PBEsol": 8}}, "VASP's_error_in_b_in_HSE06_percent": -1}}}, "about_the_shells": "No symmetry was imposed on the runs. The approximate point group has those of the crystal's operations that keep the nearby atoms within 0.07 Å (0.2 Å in a flexible network, if its bonds match), and the main spins and their couplings within 15%, in HSE06 or on a mesh if one was run. Spins and tensors are averaged over it, since the supercell and its k-point often have less symmetry than the defect. Where they split like nuclei by more than that, the group found is too low. A shell is the nuclei of one element that lie about as far from the defect's middle and whose principal values match within about 5% of the largest, by symmetry or by chance. Its values are their mean, and its place, neighbours and axis are those of one of them. Only the defect's own atoms, those with the most spin and the most strongly coupled are given, and none that lies nearly as close to the defect's image in the next cell. The values are for one frozen structure, whose spin can be gathered on fewer atoms than ESR finds. A real centre that hops or tunnels between like distortions shows their average, and one on another of the host's sites may differ.", "approximate_point_group": "Td", "shells": [{"nucleus": "⁹⁹Tc", "count": 1, "role": "the defect's own and the one with the most spin in HSE06", "place_Å": "0.00 0.00 0.00", "neighbours": "4 Si at 2.41 to 2.42 Å", "spin_on_each_atom": {"HSE06": 1.937, "DD-PBE0": 1.692, "r²SCAN": 1.746, "PBEsol": 0.499, "PBEsol on the mesh": 1.052}, "spin_in_its_sphere_in_HSE06": {"s": 0.014, "p": -0.005, "d": 1.587, "f": -0.001}, "isotropic_a_MHz": {"HSE06": -154, "DD-PBE0": -122, "r²SCAN": -131, "PBEsol": -23.7, "PBEsol on the mesh": -50.5}, "core's_part_of_a_in_HSE06_MHz": -70.7, "axial_b_MHz": {"HSE06": 0.0, "DD-PBE0": 0.0, "r²SCAN": 0.0, "PBEsol": 0.0, "PBEsol on the mesh": 0.0}, "principal_values_in_HSE06_MHz": [-154, -154, -154], "quadrupole_coupling_eQVzz/h_MHz": {"HSE06": 0.0, "DD-PBE0": 0.0, "r²SCAN": 0.0, "PBEsol": 0.0, "PBEsol on the mesh": 0.0}}, {"nucleus": "²⁹Si", "count": 4, "place_Å": "1.38 -1.43 -1.39", "from_the_nearest_atom_with_the_most_spin_Å": 2.42, "neighbours": "3 Si at 2.36 Å and 1 Tc at 2.42 Å", "spin_on_each_atom": {"HSE06": -0.027, "DD-PBE0": -0.006, "r²SCAN": -0.015, "PBEsol": 0.003, "PBEsol on the mesh": 0.005}, "spin_in_its_sphere_in_HSE06": {"s": -0.007, "p": -0.033, "d": 0.008}, "isotropic_a_MHz": {"HSE06": 29.4, "DD-PBE0": 24.0, "r²SCAN": 25.6, "PBEsol": 7.46, "PBEsol on the mesh": 15.6}, "axial_b_MHz": {"HSE06": 2.39, "DD-PBE0": 1.48, "r²SCAN": 1.45, "PBEsol": 0.45, "PBEsol on the mesh": 0.97}, "principal_values_in_HSE06_MHz": [34.2, 27.0, 27.0], "axis_of_b_in_HSE06": "0.58 -0.58 -0.58"}, {"nucleus": "²⁹Si", "count": 12, "place_Å": "-2.75 -2.75 -0.01", "from_the_nearest_atom_with_the_most_spin_Å": 3.89, "neighbours": "4 Si at 2.35 to 2.37 Å", "spin_on_each_atom": {"HSE06": 0.015, "DD-PBE0": 0.02, "r²SCAN": 0.021, "PBEsol": 0.01, "PBEsol on the mesh": 0.018}, "spin_in_its_sphere_in_HSE06": {"s": 0.002, "p": 0.006}, "isotropic_a_MHz": {"HSE06": -10.1, "DD-PBE0": -10.3, "r²SCAN": -11.6, "PBEsol": -2.61, "PBEsol on the mesh": -7.38}, "axial_b_MHz": {"HSE06": -1.27, "DD-PBE0": -1.59, "r²SCAN": -1.62, "PBEsol": -0.34, "PBEsol on the mesh": -1.25}, "principal_values_in_HSE06_MHz": [-12.7, -8.84, -8.84], "axis_of_b_in_HSE06": "0.62 0.62 0.49"}], "agreement_between_methods": {"about": "Each is against HSE06. The overlap is 1 − Σ|s − s′|/Σ(|s| + |s′|) over all atoms, and is 1 where their spins are the same. The counts and the mean are over the shells above that have a principal value of 5 MHz or more in HSE06, and the mean is of the changes' sizes, in the principal value whose axis lies nearest to that of HSE06's largest.", "DD-PBE0": {"overlap_of_the_atoms'_spins": 0.89, "shells_with_the_same_sign_of_a": "3 of 3", "same_strongest_shell": true, "mean_change_in_the_largest_principal_value_percent": 16}, "r²SCAN": {"overlap_of_the_atoms'_spins": 0.91, "shells_with_the_same_sign_of_a": "3 of 3", "same_strongest_shell": true, "mean_change_in_the_largest_principal_value_percent": 16}, "PBEsol": {"overlap_of_the_atoms'_spins": 0.3, "shells_with_the_same_sign_of_a": "3 of 3", "same_strongest_shell": true, "mean_change_in_the_largest_principal_value_percent": 78}}, "host_crystal": {"space_group": "Fd-3m", "primitive_cell_Å": ["0.0000 2.7221 -2.7221", "-2.7221 -2.7221 0.0000", "0.0000 2.7221 2.7221"], "supercell_matrix": [[-3, -6, -3], [-3, 0, 3], [-3, 0, -3]], "nearest_image_Å": 16.3}, "run_times": ["a rough start in PBEsol or PBEsol+U, an HSE06 relaxation, and the couplings in HSE06 and then in the three other methods, and in PBEsol on a mesh, in VASP (216 atoms): 21,788 s on 32 vCPUs (AMD EPYC)."]}